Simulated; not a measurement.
{"formula": "FeAs", "space_group": "Pnma", "property": "optical response and colour of a metal", "method": {"name": "r²SCAN", "program": "dft", "known_error": "In our tests on 21 metals, its reflectance near 633 nm missed the measured one by 4 percentage points in the median, but by 19 to 28 in copper, TiN and AuAl₂, and in an earlier test by 38 in VN."}, "notes": ["The spectrum is that of independent particles, without local fields or spin–orbit coupling. The free electrons' damping isn't calculated, but taken as 0.1 eV. The transitions between bands are smeared by 0.1 eV, and their lifetimes, which would smooth peaks and dips, are left out.", "A reflectance is a flat surface's at normal incidence, and the colour is that of its mirror reflection in daylight. They and ε are means over polarisations. The film is free-standing and has that mean ε, and the sunlight is AM1.5G. The sphere is far smaller than the wavelength, and a value for a range is a mean over photon energy. The dip is the lowest clear local minimum from 390 to 750 nm, and its place is only rough.", "These are the figures of the magnetic order that is given, and can change much with that order. The plasma energy and colour can be far off if the moments are false.", "The remaining notes are on the crystal's structure and ground state.", "r²SCAN can give a metal moments that are too large, or that the real one lacks, and can choose the wrong order."], "caution": "Some of these results are doubtful; see the notes after them.", "values": {"unscreened_plasma_energy_of_free_electrons_eV": null, "polarisation_of_plasmon_and_onset": "none, as they are those of the mean ε", "lowest_plasmon_eV": null, "interband_onset_eV": null, "reflectance_percent": {"450 nm": 52, "550 nm": 54, "633 nm": 55, "650 nm": 54}, "permittivity_at_633_nm": {"ε1": 11, "ε2": 28}, "dip_in_reflectance": {"wavelength_nm": 400, "reflectance_percent": 48}, "interband_ε2": {"0.5 eV": 17, "0.75 eV": 38, "1 eV": 36, "1.25 eV": 34, "1.5 eV": 26, "2 eV": 27, "3 eV": 17, "5 eV": 12}, "colour_CIELAB": {"L*": 78, "a*": -1, "b*": 2, "C*": 2}, "sunlight_absorbed_by_an_opaque_piece_percent": 45, "daylight_through_a_10_nm_film_percent": 17, "width_of_hyperbolic_range_eV": 0.0, "absorption_of_a_small_sphere_in_water_um2_per_um3": {"400 to 700 nm": 11, "700 to 1350 nm": 3.3}, "mean_interband_ε2_from_800_to_2500_nm": 33}, "structure": {"cell": {"a": 5.531, "b": 3.336, "c": 6.077}, "sites": [["Fe", "4c", 0.0041, 0.25, 0.2044], ["As", "4c", 0.2065, 0.25, 0.5745]], "relaxed_in": "r²SCAN", "starting_structure": "a measured one from the Crystallography Open Database"}, "ground_state": {"method": "r²SCAN", "program": "dft", "energy_above_hull_meV_per_atom": 0, "magnetic_order": "antiferromagnetic"}, "notes_on_the_results": {"notes": ["In this method it is a semimetal, whose few free carriers depend on how the Fermi level is smeared. Their plasma energy comes out about 1.0 eV (0.9 along a, 1.3 along b and 0.9 along c), which is too rough to count as a value, and the plasmon gets none either.", "Up to 8 eV, the mean ε₂ of the transitions between bands has a local peak of 38 at 0.8 eV. It is already over 1 at 0.3 eV, the lowest energy that is looked at, so no onset is given.", "At 633 nm, depending on the polarisation, it reflects 58% along a, 54% along b and 52% along c, a contrast of 5 points by the unrounded values.", "The absorption of a small sphere of it in water has no strong, clear peak between 0.5 and 5 eV, but rises to 42 μm² per μm³ by 5 eV. The sphere's plasmon needs ε₁ near −3.5 and a small ε₂.", "From 4.15 eV to 4.82 eV, ε₁ is negative for one polarisation and positive for another, and that is the widest of several such stretches. But to count as hyperbolic it has to be larger in size than ε₂ in both, and no such range is 0.05 eV wide. Within that stretch it comes nearest at 4.52 eV, where ε is −1.6 + 14i along a, −1.0 + 12i along b and 1.0 + 13i along c."]}, "run_times": {"this_property": ["r²SCAN single point with independent-particle optics (8 atoms, 792 k-points, 56 empty bands, spin-polarised): 48 min on 16 vCPUs (Intel Xeon)."]}}